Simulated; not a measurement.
{"formula": "Cu6NbVTe8", "space_group": "P-42m", "property": "point defect", "of": {"defect": "N on Te's site", "site": ["Te", "4n", 0.252, 0.252, 0.3745]}, "method": {"name": "DD-RSH-CAM supercell at one k-point, with the atoms held where r²SCAN+rVV10 left them after a search in PBEsol, and corrected for its size", "program": "VASP 6.6.1, with our DFT code for the band gap and the permittivities, and pydefect 0.10.1 for the correction", "known_error": "Four deep acceptors' levels were 0.4 to 1.2 eV deeper than measured."}, "notes": ["Charges from +3 to −1 were calculated, in a supercell of 64 atoms whose images lie 11.8 Å apart. There, at one mean-value k-point, away from Γ, VASP relaxed 15 defect structures with PBEsol, and then, with r²SCAN+rVV10, the best at each charge that the defect held. A relaxation stops, often at its first step in the second functional, once it is predicted to gain under 4 meV more in the first or 8 meV in the second, and that gain is counted. One that runs out of steps may have up to 50 meV left. The size correction (after Kumagai and Oba) uses a static permittivity of 10.5 to 10.6 by axis. Of two sites it is on the one that is lowest at a charge of −1, by 0.36 eV in PBEsol. Its other charges were started only there, and on another site its levels may differ.", "Only the nearest neighbours are listed, so longer bonds may be left out.", "The remaining notes are on the crystal's structure and ground state.", "r²SCAN+rVV10 puts Cu's and Ag's filled d levels too high, so such a compound's gap is typically 0.6 to 1.1 eV too narrow, and can close."], "caution": "Some of these results are doubtful; see the notes after them.", "structure": {"cell": {"a": 5.877, "c": 11.739}, "sites": [["Cu", "2e", 0.5, 0, 0], ["Cu", "2f", 0.5, 0, 0.5], ["Cu", "2g", 0, 0, 0.2506], ["Nb", "1a", 0, 0, 0], ["V", "1c", 0, 0, 0.5], ["Te", "4n", 0.252, 0.252, 0.3745], ["Te", "4n", 0.2606, 0.2606, 0.8691]], "relaxed_in": "r²SCAN+rVV10", "starting_structure": "a guess, made by putting other elements into another crystal's structure, and relaxing or resizing it with learned potentials"}, "values": {"host_band_gap_eV": 1.43, "stable_charges": null, "transition_levels": [{"charges": "0/-1", "above_valence_band_eV": null, "below_conduction_band_eV": null}]}, "ground_state": {"method": "r²SCAN+rVV10", "program": "our DFT code", "energy_above_hull_meV_per_atom": 0, "magnetic_order": "none"}, "notes_on_the_results": {"notes": ["VASP then ran DD-RSH-CAM on three of the defect's structures and on the perfect cell, with the atoms held. Those are the states that were stable in r²SCAN or might become so, and the hybrid hasn't tested any other charge. The valence-band top is the perfect cell's highest level, moved by r²SCAN's step from its k-point to the true top, and the gap of 1.4 eV is DD-RSH-CAM's by our DFT code. These values leave out spin–orbit coupling, which narrows the ground state's gap by 0.08 eV. DD-RSH-CAM's share of exact exchange falls from 100% at short range to 10% at long range, which is the inverse of the crystal's electronic permittivity, and is half way between at 0.4 Å. Where a band edge is made of d levels whose shell isn't full, DD-RSH-CAM's gap can be far too wide: by 1 to 3 eV in the monoxides from MnO to NiO (Liu et al., 2020, J. Phys.: Condens. Matter 32, 015502). In our tests it is 0.7 eV too wide in TiO₂, whose shell is empty, and in LiCoO₂, whose cobalt has no moment, it is 6.5 eV where HSE06 gives 4.2. In our tests DD-RSH-CAM gives Cu₂O its measured gap, but makes those of CuCl, CuBr and CuI 0.5 to 0.8 eV too wide.", "A carrier is widely spread in the hybrid. In so small a cell its exchange with itself and the size correction then make its level too deep, so that isn't settled. In our tests such acceptors came out 0.15 to 0.35 eV deeper than measured.", "As the Fermi level rises through the gap, the defect's charge seems to go from 0 to −1. (0/−1) isn't settled, and came out 1.15 eV above the valence-band top and 0.28 eV below the conduction-band bottom. No positive state was found to be stable in the gap (though the crossing (+1/0) lies only 0.04 eV inside the valence band).", "Counting from the valence-band top, the study from r²SCAN+rVV10's energies, in HSE06's gap of 1.4 eV, has (0/−1) at 0.09 eV. That puts (0/−1) 1.26 eV below HSE06's conduction-band bottom.", "At a charge of −1, it has 1 V at 1.74 Å and 3 Cu at 2.02 Å, where Te had 3 Cu at 2.55 Å and 1 V at 2.56 Å, and lies 0.8 Å off the site. At a charge of 0, with one unpaired electron and 48% of the atoms' spin on four V, it has 1 V at 1.74 Å and 3 Cu at 2.01 Å, where Te had 3 Cu at 2.55 Å and 1 V at 2.56 Å, and lies 0.8 Å off the site.", "At a charge of −1, DD-RSH-CAM leaves a force of 2.2 eV/Å, net of any in the perfect cell, on an atom, so that state might gain up to some tenths of an eV by relaxing. At a charge of 0 a carrier has a wide orbital, which in so small a cell gains up to 0.16 eV too much by exchange with itself, so it may be bound that much less.", "At a charge of 0 the host's own atoms have taken moments in the hybrid, which the runs without spin lack. That can make it far too stable, so these levels and energies can't be trusted."]}, "run_times": {"this_property": ["Our DFT code, r²SCAN DFPT permittivity and Born charges with their ground state (16 atoms, 64 k-points, further k-points of its own for the field's response): 86 s on 16 vCPUs (AMD EPYC).", "Our DFT code, RPA@r²SCAN dielectric matrix at one q-point with its ground state (16 atoms, 2 k-points, 1,691 empty bands, 150 eV screening cutoff): 72 s on 16 vCPUs (Intel Xeon).", "Our DFT code, DD-RSH-CAM single point (16 atoms, 75 k-points): 5.4 min on 16 vCPUs (Intel Xeon).", "Our DFT code, DD-RSH-CAM's screened stand-in single point with band energies (16 atoms, 75 k-points, bands at 5 k-points): 8.5 min on 32 vCPUs (AMD EPYC).", "Our DFT code, r²SCAN single point, 2 runs (16 atoms): 22 s (32 k-points) and 39 s (100 k-points) on 4 vCPUs (AMD EPYC).", "Our DFT code, r²SCAN single point with band energies (16 atoms, 64 k-points, bands at 59 k-points): 23 s on 16 vCPUs (AMD EPYC).", "Our DFT code, r²SCAN single point with band energies, 2 runs (16 atoms): 32 s (64 k-points, bands at 13 k-points) and 33 s (75 k-points, bands at 4 k-points) on 4 vCPUs (AMD EPYC).", "Our DFT code, HSE06 single point with band energies (16 atoms, 75 k-points, bands at 5 k-points): 3.9 min on 32 vCPUs (AMD EPYC).", "Our DFT code, r²SCAN DFPT Γ-point phonons, permittivity and Born charges with their ground state (16 atoms, 64 k-points, further k-points of its own for the field's response): 2.1 min on 16 vCPUs (AMD EPYC).", "pydefect, finite-size charge corrections, 18 runs: 2 to 4 s each on 4 vCPUs, summing to 40 s.", "Its runs, timed or not, include those on the perfect crystal, and the semilocal search for the defect's structures."]}}